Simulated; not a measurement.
{"formula": "Cu2CdSnTe2S2", "space_group": "Fmm2", "property": "point defect", "of": {"defect": "Li on Cd's site"}, "method": {"name": "r²SCAN+rVV10 supercell at one k-point, searched from several starting structures in PBEsol, corrected for its size, and set against HSE06's band edges", "program": "VASP 6.6.1, with our DFT code for the band edges and the permittivity, and pydefect 0.10.1 for the correction", "known_error": "Twenty-four acceptors' levels were 0.26 eV from measured ones on average, and mostly too deep; formation energies were 0.5 eV off for Schottky and Frenkel pairs, nearly all in halides, and a like calculation of neutral oxygen vacancies was 0.8 eV off; those tests had no host whose gap r²SCAN closes."}, "notes": ["Charges from +1 to −1 were calculated, in a supercell of 48 atoms whose images lie 11.0 Å apart. There, at one mean-value k-point, away from Γ, VASP relaxed eight defect structures with PBEsol, and then, with r²SCAN+rVV10, the best at each charge that the defect held. A relaxation stops, often at its first step in the second functional, once it is predicted to gain under 4 meV more in the first or 8 meV in the second, and that gain is counted. One that runs out of steps may have up to 50 meV left. The size correction (after Kumagai and Oba) uses a static permittivity of 12.0 to 13.9 by axis, from our DFT code's perturbation theory with r²SCAN. That functional gives this crystal a direct gap of only 0.06 eV, so the permittivity is a rough one, from a coarse k-mesh that avoids the points of high symmetry.", "The remaining notes are on the crystal's structure and ground state.", "r²SCAN+rVV10 puts Cu's and Ag's filled d levels too high, so such a compound's gap is typically 0.6 to 1.1 eV too narrow, and can close."], "caution": "Some of these results are doubtful; see the notes after them.", "structure": {"cell": {"a": 8.31, "b": 8.333, "c": 11.581}, "sites": [["Cu", "8b", 0.25, 0.25, 0], ["Cd", "4a", 0, 0, 0.2059], ["Sn", "4a", 0, 0, 0.7189], ["Te", "8c", 0, 0.247, 0.3694], ["S", "8d", 0.2372, 0, 0.5879]], "relaxed_in": "r²SCAN+rVV10", "starting_structure": "a calculated one from the Open Quantum Materials Database"}, "values": {"host_band_gap_eV": 0.56, "stable_charges": [0, -1], "transition_levels": [{"charges": "0/-1", "above_valence_band_eV": 0.03, "below_conduction_band_eV": 0.53, "kind": "shallow acceptor"}], "formation_energy_with_fermi_level_at_valence_band_top_eV": {"0": 0.42, "-1": 0.45}, "formation_energy_with_fermi_level_in_mid_gap_eV": 0.17, "growth_for_these_energies": {"favours_the_defect": "most", "chemical_potentials_from_elements_at_0_K_eV": {"Li": -1.88, "Cd": -0.81}, "in_equilibrium_with": ["the phases into which the crystal would decompose, in its place", "solid CdTe from the Materials Project", "solid SnTe from the Materials Project", "solid Cu₃SnS₄ from Alexandria", "solid Cu₅Sn₂Te₇ from the Materials Project", "solid Li₂CdSnS₄ from the Materials Project"]}}, "ground_state": {"method": "r²SCAN+rVV10", "program": "our DFT code", "energy_above_hull_meV_per_atom": 58, "magnetic_order": "none"}, "notes_on_the_results": {"notes": ["Aligned by the mean electrostatic potential, HSE06's valence-band top lies 0.43 eV below r²SCAN+rVV10's, and its conduction-band bottom 0.09 eV above r²SCAN+rVV10's, whose gap is 0.04 eV with the supercell's settings. Since its bands meet or nearly do, r²SCAN+rVV10's edges needn't be the same states as HSE06's, so whatever rests on them is rough. Spin–orbit coupling is left out, and may narrow that gap by up to a few tenths of an eV. Unless it is said below, a deep level stays put while those edges move, so its depth changes by that edge's shift.", "The level (0/−1) is shallow: no deeper state of its hole was found by a search that began in PBEsol, and a hydrogen-like model with a calculated band mass of 0.37 free-electron masses binds it by roughly 0.03 eV.", "At a charge of −1, it has 2 S at 2.48 Å and 2 Te at 2.76 Å, where Cd had 2 S at 2.58 Å and 2 Te at 2.80 Å, and lies 0.3 Å off the site.", "These energies put the crystal 58 meV per atom above its competing phases of other formulas, so it is taken as level with them, which narrows the chemical potentials' range or fixes them.", "With the Fermi level less than 0.11 eV below the conduction-band bottom its energy is below zero, so it would form until it had pushed the Fermi level back. No growth is in equilibrium with so unstable a crystal. Its own atoms' chemical potentials are on average 0.06 eV higher than those that are used, and one element's may be many times that, which would shift the formation energies, but not the levels.", "With so narrow a gap in r²SCAN the bands are far from parabolic, so the band mass is rough, and so is a shallow level's depth. Only the nearest neighbours are listed, so longer bonds may be left out."]}, "run_times": {"this_property": ["Our DFT code, r²SCAN single point, 2 runs (8 atoms): 5 s (4×4×4 k-mesh) and 51 s (432 k-points) on 4 vCPUs.", "Our DFT code, r²SCAN single point with band energies, 4 runs (8 atoms): from 8 s (5×5×5 k-mesh, bands at 4 k-points) to 50 s (245 k-points, bands at 183 k-points) on 4 vCPUs, summing to 96 s.", "Our DFT code, HSE06 single point with band energies, 2 runs (8 atoms, 75 k-points): 56 s (bands at 4 k-points) and 86 s (bands at 2 k-points) on 16 vCPUs.", "Our DFT code, HSE06 single point (8 atoms, 75 k-points): 65 s on 16 vCPUs (Intel Xeon).", "Our DFT code, r²SCAN DFPT permittivity and Born charges with their ground state (8 atoms, 45 k-points): 9.7 min on 4 vCPUs (Intel Xeon Platinum 8488C).", "Our DFT code, r²SCAN DFPT Γ-point phonons with their ground state (8 atoms, 45 k-points): 7.8 min on 16 vCPUs (AMD EPYC).", "pydefect, finite-size charge corrections, 7 runs: 2 to 3 s each on 4 vCPUs (Intel Xeon), summing to 16 s.", "Its runs, timed or not, include those on the perfect crystal, and any on an element, but not those behind its hull of competing phases."]}}